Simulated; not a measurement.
{"formula": "V12P7", "space_group": "P-6", "property": "relaxed structure and formation energy", "method": {"name": "r²SCAN", "program": "dft", "known_error": "On compounds other than oxides and halides in our tests, it missed measured formation enthalpies by 0.06 eV per atom and volumes by 1.6% on average. Its competing phases and elements may have used any of our builds. Put on one zero, their energies agreed within 0.13 meV per atom in nine of ten, but about one magnetic run in fifty ended in another state."}, "notes": ["A learned potential took the relaxation's first steps, and DFT finished it. No distortion of lower symmetry was looked for, except any that an order of spins or orbitals brings, so the crystal may be unstable against one.", "The hull is built from a list of measured and predicted phases of these elements, in the same method. Most of those were relaxed by a learned potential and then loosely by DFT, which in a few left the potential's cell as it was.", "In our tests the cohesive energies of 22 transition metals missed by 0.4 eV per atom on average, and a compound carries its elements' errors in proportion.", "The states at the Fermi level are averaged over about 0.1 eV.", "A label such as V1 counts that element's sites, in the structure's order.", "The formation energy is relative to bcc V and black P (measured enthalpies usually start from red P or else from white P, which lies higher).", "Our list of phases has no other structure of this formula, so none was compared.", "The relaxed crystal is itself among the listed phases, one from the Materials Project."], "structure": {"cell": {"a": 9.267, "c": 3.216}, "sites": [["V", "3j", 0.013, 0.2656, 0], ["V", "3j", 0.1304, 0.6273, 0], ["V", "3k", 0.2013, 0.1976, 0.5], ["V", "3k", 0.5105, 0.1324, 0.5], ["P", "1a", 0, 0, 0], ["P", "3j", 0.4417, 0.2846, 0], ["P", "3k", 0.1707, 0.4629, 0.5]], "relaxed_in": "r²SCAN", "before_relaxation": {"source": "a calculated one from the Materials Project", "space_group": "P-6", "cell": {"a": 9.276, "c": 3.218}, "sites": [["V", "3j", 0.0127, 0.2654, 0], ["V", "3j", 0.1303, 0.6274, 0], ["V", "3k", 0.201, 0.1973, 0.5], ["V", "3k", 0.5106, 0.1329, 0.5], ["P", "1a", 0, 0, 0], ["P", "3j", 0.4415, 0.2848, 0], ["P", "3k", 0.1704, 0.4629, 0.5]]}}, "values": {"formation_energy_eV_per_atom": -0.916, "energy_above_hull_meV_per_atom": 0, "cohesive_energy_eV_per_atom": 5.11, "band_gap_eV": 0.0, "states_at_fermi_level_per_eV_per_atom": 0.49, "unenhanced_sommerfeld_coefficient_mJ_per_K2_per_mol_of_atoms": 1.15, "density_g_per_cm3": 5.75, "volume_Å3_per_atom": 12.59, "magnetic_order": "none", "dimensions_of_bonding": 3, "is_polar": false, "nearest_neighbours_Å": {"V–P": 2.32}, "neighbours": {"V1": "4 P (2 at 2.32, 1 at 2.40 and 1 at 2.42 Å) and 10 V at 2.63 to 3.22 Å", "V2": "5 P (2 at 2.35, 2 at 2.37 and 1 at 2.41 Å) and 10 V at 2.87 to 3.22 Å", "V3": "5 P (2 at 2.45, 2 at 2.53 and 1 at 2.61 Å) and 11 V at 2.67 to 3.22 Å", "V4": "5 P (2 at 2.41, 2 at 2.43 and 1 at 2.51 Å) and 9 V at 2.63 to 3.22 Å", "P1": "9 V (3 at 2.40 and 6 at 2.45 Å)", "P2": "8 V at 2.41 to 2.53 Å", "P3": "8 V at 2.32 to 2.61 Å"}, "lowest_mixture_of_other_formulas": [{"formula": "V7P4", "space_group": "C2/m", "share_of_atoms": 0.868, "formation_energy_eV_per_atom": -0.91, "structure_is_by_analogy": true}, {"formula": "V3P2", "space_group": "P4/m", "share_of_atoms": 0.132, "formation_energy_eV_per_atom": -0.926, "structure_is_by_analogy": true}], "energy_above_that_mixture_meV_per_atom": -4}, "measured": ["Measured on V12P7 (anti-Th7S12 type, P63/m): density 5.6 g/cm³ (X-ray diffraction)."], "notes_on_the_results": {"notes": ["Through its 4 P, V1 shares edges with 8 V, and corners with 13 V (V–P–V 88 to 139°). Through their 5 P, V2 and V4 each share edges with 10 V, and corners with 15 V (V–P–V 110 to 146°). Through its 5 P, V3 shares edges with 12 V, and corners with 13 V (V–P–V 110 to 146°).", "No lower state came from starting with parallel or opposed spins."]}, "run_times": {"relaxation_and_ground_state": ["r²SCAN single point, 3 runs (19 atoms): from 9 s (176 k-points, light settings) to 19 s (63 k-points, spin-polarised) on 4 vCPUs (AMD EPYC), summing to 38 s.", "r²SCAN single point, 18 runs: from 13 s (19 atoms, 405 k-points) to 33 s (19 atoms, 176 k-points, spin-polarised, light settings) on 16 vCPUs (AMD EPYC), summing to 6.1 min.", "r²SCAN relaxation (19 atoms, 192 k-points, 5 steps): 16 s on 16 vCPUs (AMD EPYC).", "r²SCAN single point with band energies (19 atoms, 300 k-points, bands at 127 k-points): 27 s on 16 vCPUs (AMD EPYC).", "Together these used 1.9 vCPU-hours."]}}